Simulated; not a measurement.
{"formula": "Ca2YCu2Al7", "space_group": "R-3m", "property": "optical response and colour of a metal", "method": {"name": "r²SCAN", "program": "dft", "known_error": "In our tests on 21 metals, its reflectance near 633 nm missed the measured one by 4 percentage points in the median, but by 19 to 28 in copper, TiN and AuAl₂, and in an earlier test by 38 in VN."}, "notes": ["The spectrum is that of independent particles, without local fields or spin–orbit coupling. The free electrons' damping isn't calculated, but taken as 0.1 eV. The transitions between bands are smeared by 0.1 eV, and their lifetimes, which would smooth peaks and dips, are left out.", "A reflectance is a flat surface's at normal incidence, and the colour is that of its mirror reflection in daylight. They and ε are means over polarisations. The film is free-standing and has that mean ε, and the sunlight is AM1.5G. The sphere is far smaller than the wavelength, and a value for a range is a mean over photon energy.", "The lowest plasmon is taken as the first energy at which ε₁ rises through zero with an ε₂ under 2, or under 5 if that zero is sharp. The strongest peak of energy loss can lie far higher. Over 8 eV ε₁ often grazes zero, so the plasmon can be many eV wide, and another zero could have counted. Its energy hasn't been tested against measurement."], "structure": {"cell": {"a": 5.507, "c": 25.685}, "sites": [["Ca", "6c", 0, 0, 0.1426], ["Y", "3a", 0, 0, 0], ["Cu", "6c", 0, 0, 0.335], ["Al", "3b", 0, 0, 0.5], ["Al", "18h", 0.1649, 0.8351, 0.2568]], "relaxed_in": "r²SCAN", "starting_structure": "a calculated one from the Open Quantum Materials Database"}, "values": {"unscreened_plasma_energy_of_free_electrons_eV": 4.19, "least_unscreened_plasma_energy_over_polarisations_eV": 3.34, "polarisation_of_plasmon_and_onset": "across c", "lowest_plasmon_eV": 14.01, "interband_onset_eV": null, "reflectance_percent": {"450 nm": 61, "550 nm": 58, "633 nm": 58, "650 nm": 58}, "permittivity_at_633_nm": {"ε1": -1.8, "ε2": 25}, "interband_ε2": {"0.5 eV": 88, "0.75 eV": 44, "1 eV": 31, "1.25 eV": 31, "1.5 eV": 27, "2 eV": 24, "3 eV": 15, "5 eV": 5.7}, "plasmonic_quality_−ε1/ε2_at_633_nm": 0.07, "colour_CIELAB": {"L*": 81, "a*": 0, "b*": -2, "C*": 2}, "sunlight_absorbed_by_an_opaque_piece_percent": 37, "daylight_through_a_10_nm_film_percent": 18, "width_of_hyperbolic_range_eV": 0.0, "absorption_of_a_small_sphere_in_water_um2_per_um3": {"400 to 700 nm": 13, "700 to 1350 nm": 4.9}, "mean_interband_ε2_from_800_to_2500_nm": 40}, "ground_state": {"method": "r²SCAN", "program": "dft", "energy_above_hull_meV_per_atom": 17, "magnetic_order": "none"}, "notes_on_the_results": {"notes": ["The free electrons' plasma energy is 4.19 eV (4.6 across c and 3.3 along c). The plasmon is given for light polarised across c, where the crystal conducts best. With the transitions between bands, the lowest plasmon lies at 14.01 eV, where that polarisation's ε₁ rises through zero and ε₂, with the free electrons' part, is 0.26.", "For light polarised across c, the ε₂ of the transitions between bands is already over 1 at 0.3 eV, the lowest energy that is looked at, so no onset is given. A clear window, in which it stays under 1 just above the plasmon, is looked for only where the plasmon lies under 5 eV.", "The absorption of a small sphere of it in water has no strong, clear peak between 0.5 and 5 eV, but rises to 86 μm² per μm³ by 5 eV. The sphere's plasmon needs ε₁ near −3.5 and a small ε₂.", "From 0.91 eV to 1.14 eV, ε₁ is negative for one polarisation and positive for another, and that is the widest of several such stretches. But to count as hyperbolic it has to be larger in size than ε₂ in both, and no such range is 0.05 eV wide. Within that stretch it comes nearest at 1.00 eV, where ε is −17 + 28i across c and 3.4 + 42i along c."]}, "run_times": {"this_property": ["r²SCAN single point with independent-particle optics (12 atoms, 256 k-points, 128 bands, k·p interpolation between the k-points): 72 s on 4 vCPUs (AMD EPYC)."]}}